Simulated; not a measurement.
{"step": "Ru(MeCp)2* → Ru(MeCp)* + (MeCp)*", "covered_by": "O*, 12 in the cell, or 7.5 a nm²", "abbreviations": {"MeCp": "methylcyclopentadienyl, C6H7"}, "face": "Ru(0001)", "about": "Part of a network of reactions for the thermal atomic layer deposition of Ru on itself. The slab was cut from the crystal at rev-vdW-DF2's lattice (a = 2.711, c = 4.276 Å), and is 6.4 Å thick, with its lowest 50% of atoms held. In rev-vdW-DF2's tests of this slab with Cl, CO and an adatom, a finer k-mesh than the energies' moved an energy of adsorption by up to 0.01 eV (0.5%), a wider cell (where the site was the same) by 0.01 eV (0.6%), and more held layers by 0.07 eV (3.3%), where the percentages are of those energies' mean size.", "method": "Plane-wave PAW DFT in our DFT code. rev-vdW-DF2 made the structures and vibrations, from starts that learned potentials proposed, and r²SCAN+rVV10, optB88-vdW and RPBE are single points on those structures. optB88-vdW is close kin to rev-vdW-DF2, so their agreement shows little. RPBE has no dispersion, so it binds large fragments too weakly, to the slab and to each other. A star marks what is adsorbed. Energies are electronic, with no zero-point energy unless they say so. PET-MAD ran with D3 dispersion. The slab is Ru100, with its lowest 50 atoms held, in a cell of 1.59 nm² by 27.5 Å, with a dipole correction. Its k-mesh is 2×2 shifted for structures and 3×3 shifted for energies, which are extrapolated from a Gaussian smearing of 0.2 eV. Each energy had a search for lower electronic states. rev-vdW-DF2's also tested for a magnet, and the other methods have spin only where it found one. In a bond or a structure the slab's atoms are marked (s) and the layer's (l), and z is from the slab's highest atom under the layer alone. Atoms count as bonded within 1.22 times the sum of their covalent radii plus 0.1 Å, and hollows of different stacking aren't told apart. Wavenumbers are with the slab held still, so by the reduced mass the stretch of a bond to one of its atoms is too low, by up to about half where that atom is much the lighter. The layer is held still too, so the stretch of a heavy atom's bond to one of its light atoms can be several times too low. The layer's copies are spectators, and whatever the equation names is added to them. Every structure has that same count, which stay whole on the slab but are arranged anew, and its energy is taken against the layer alone, as its own search arranged it, which needn't be the lowest way. What is added can squeeze the spectators into the rest of a small cell, which can cost more than on a wide face at this coverage. Only a metal atom that is added, bare or in a complex, may bond to spectators, and not if one of its ligands is their like. Any other bond to one counts as another species, and so as another step. Whether such a layer would form, or last at a process's temperature, isn't tested here. Each reactant and product is at its lowest found, in a cell of its own with the whole layer. But Ru(MeCp)2* was sought by landing the free molecule, so a lower form may lie behind a barrier. A path may pass through such a form, and the values still count from the given one.", "the_layer_alone_in_rev-vdW-DF2": {"copies_by_their_bonds": {"O to 3 Ru": 12}}, "search": "The learned potential PET-MAD began 32 scans, tried tops in 96 further arrangements of the spectators, and refined the lowest. A further search put DFT's top on the clean face among the spectators. DFT tried only the lowest few paths, and a lower one may exist. Moves between sites, of the spectators too, are taken to be faster than the step.", "known_errors": ["Against 15 barriers of small molecules on Ru, Rh, Ir and NiAl, derived from measurements (three are those of functionals that match molecular beams, one of them RPBE), the mean absolute error was 0.41 eV (46% of the mean size) in rev-vdW-DF2, 0.50 (55%) in r²SCAN+rVV10, 0.35 (39%) in optB88-vdW and 0.16 (18%) in RPBE. On average rev-vdW-DF2 put the 7 from the gas 0.56 eV (77%) too low, the 5 splittings on the surface 0.29 eV (31%) too low and the 3 recombinations 0.28 eV (22%) too high. In rev-vdW-DF2, 29 differences between them of over 0.2 eV (0.87 on average) were 58% off, and 86% had the right sign. So rev-vdW-DF2 missed our pass mark (0.2 eV and 25%, with differences under 50% off and 85% right in sign). RPBE met it. Trends between faces are barely tested. No measured case had a halogen, a precursor or a large ligand, or was on Mo or a silicide.", "In all 26 whole reactions that were checked against tabulated enthalpies (of metal halides, carbonyls and RuO₄), all four methods put the way from the gaseous precursor to the film too far uphill, by a mean 1.6 to 1.9 eV a molecule (47% to 57% of the mean size). Their spread doesn't show this error, and how it's shared among the steps is unknown.", "That check is of clean faces. Among spectators only two values were checked, water's binding among O on Ru and CO's barrier to burning among O on Rh (with 0.44 of a layer, against the measured 0.5), and the mean absolute error was 0.18 eV (20% of the mean size) in rev-vdW-DF2, 0.33 (37%) in r²SCAN+rVV10, 0.18 (21%) in optB88-vdW and 0.27 (30%) in RPBE. These are too few for a pass.", "A lower arrangement may exist. A fragment that is no step's reactant has seldom had such a start.", "Of 161 random states and tops on covered faces, a search twice as long from another seed found one lower by over 0.1 eV for 29 (18%), by 1.12 eV at most, and only a higher one for 25. It found one for 1 of the 2 that had none.", "In 14 random cases with no spin in the narrower cells, VASP's r²SCAN+rVV10 gave the saddles' heights over their two ends within 0.008 eV of this program's on average (1.0% of their mean size), and 0.04 eV at worst."], "outcome": "The top is a saddle that was converged on DFT's forces, with a negative curvature along its mode. DFT relaxations from its two sides gave the structures before and after it. Those could stop at 0.05 eV/Å, so either may be a shelf and no true minimum. It's the highest point of a path of several stages, not all of which DFT followed. The reactants are still whole on both sides of this saddle, so it only changes how they're bound. A further search went on from there towards the products, and its top lies 0.92 eV lower in rev-vdW-DF2.", "top_above_the_reactants_eV": {"covered": {"rev-vdW-DF2": 1.92, "r²SCAN+rVV10": 1.96, "optB88-vdW": 1.75, "RPBE": 2.06, "range": "0.31 eV, 16% of their mean size (0.21 eV without RPBE)"}, "clean": {"rev-vdW-DF2": 1.23, "r²SCAN+rVV10": 1.26, "optB88-vdW": 1.27, "RPBE": 1.43}}, "top_above_the_free_molecule_eV": {"covered": {"rev-vdW-DF2": 0.54, "r²SCAN+rVV10": 0.3, "optB88-vdW": 0.33, "RPBE": 2.55, "range": "2.25 eV, 242% of their mean size (0.24 eV without RPBE)", "signs": "agree"}, "clean": {"rev-vdW-DF2": -0.07, "r²SCAN+rVV10": -0.37, "optB88-vdW": 0.0, "RPBE": 1.92}}, "rise_of_the_top_from_the_clean_face_eV": {"rev-vdW-DF2": 0.61, "r²SCAN+rVV10": 0.67, "optB88-vdW": 0.33, "RPBE": 0.63, "range": "0.34 eV, 61% of their mean size (0.34 eV without RPBE)", "signs": "agree"}, "rates": {"about": "By transition-state theory, at kT/h over the highest in free energy of the top and the two sides, with no tunnelling, diffusion or count of equivalent paths. Where two fragments meet, a constant is per site, and is to be multiplied by both coverages. The adsorbate's atoms vibrate harmonically on a rigid slab, with imaginary modes and those under 50 cm⁻¹ raised to that, which understates the entropy of what is loosely bound. They leave out the layer's own vibrations and the entropy of its arrangements. The products apart have no energy here, so no rise to them is counted.", "°C": [200, 300, 400], "forward": {"rev-vdW-DF2_zero_point_change_to_the_top_eV": -0.03, "rev-vdW-DF2_prefactor_over_the_top_at_300_°C_per_s": "8.1e+12", "log10_rate_constant_per_s": {"rev-vdW-DF2": [-7.3, -3.7, -1.2], "r²SCAN+rVV10": [-7.7, -4.0, -1.5], "optB88-vdW": [-5.5, -2.2, 0.0], "RPBE": [-8.7, -4.9, -2.2], "range": [3.2, 2.7, 2.2], "range_without_RPBE": [2.2, 1.8, 1.5]}}, "from_the_gas": {"about": "Of an ideal gas that is trapped at every collision, and then either leaves or takes this step, on 15 sites a nm². It assumes a free way to where the path begins, which may be a ready hole in the layer, so the real chance may be orders of magnitude lower.", "collisions_per_site_and_s_at_10_Pa": [5000.0, 4600.0, 4200.0], "log10_chance_per_collision_if_the_way_in_is_free": {"rev-vdW-DF2": [-10.5, -9.4, -8.6], "r²SCAN+rVV10": [-7.8, -7.2, -6.8], "optB88-vdW": [-8.2, -7.5, -7.0], "RPBE": [-31.8, -27.0, -23.6], "range": [24.0, 19.8, 16.8], "range_without_RPBE": [2.7, 2.2, 1.8]}}}, "in_rev-vdW-DF2": {"apart": {"Ru(MeCp)2*": "C to 1 Ru (×2); C to 2 Ru; H to 1 Ru"}, "along_the_path": {"before": {"eV_against_the_top_on_the_structures_mesh": -1.74, "parting_Ru1–C22_Å": 2.18, "bonded": "C to 1 Ru"}, "top": {"eV_against_the_top_on_the_structures_mesh": 0.0, "parting_Ru1–C22_Å": 2.15, "bonded": "C to 1 Ru (×2); H to 1 Ru"}, "after": {"eV_against_the_top_on_the_structures_mesh": -0.95, "parting_Ru1–C22_Å": 2.36, "bonded": "Ru to 1 Ru; C to 1 Ru (×2); Ru to a spectator's O"}}, "at_the_top": {"bonds_to_the_slab_Å": {"C20–Ru(s)": [2.3], "C22–Ru(s)": [2.22], "H23–Ru(s)": [1.98]}, "own_bonds_Å": {"Ru1–C6": 2.2, "C2–C6": 1.49, "Ru1–C7": 2.17, "C6–C7": 1.43, "Ru1–C9": 2.12, "C7–C9": 1.44, "Ru1–C11": 2.1, "C9–C11": 1.44, "Ru1–C13": 2.12, "C6–C13": 1.45, "C11–C13": 1.44, "C15–C19": 1.49, "C19–C20": 1.47, "Ru1–C22": 2.15, "C20–C22": 1.49, "C22–H23": 1.16, "Ru1–C24": 2.33, "C22–C24": 1.43, "C19–C26": 1.39, "C24–C26": 1.44}, "bader_charge_e": 0.64, "bader_charges_e": {"Ru1": 0.71, "C2": 0.04, "C6": -0.06, "C7": -0.09, "C9": -0.08, "C11": -0.07, "C13": -0.08, "C15": 0.03, "C19": -0.01, "C20": -0.16, "C22": -0.31, "C24": -0.08, "C26": -0.04}, "work_function_eV": {"the_layer_alone": 6.06, "with_it": 4.18}, "wavenumbers_cm-1": "102i 28 50 59 67 77 91 112 135 138 153 172 180 211 302 312 359 379 400 418 444 563 569 574 607 613 623 745 788 805 812 825 833 851 866 881 897 911 928 936 966 977 1006 1010 1012 1019 1032 1035 1041 1162 1191 1211 1216 1267 1299 1330 1345 1353 1359 1369 1370 1416 1420 1428 1434 1460 1488 2297 2936 2938 2968 2985 2999 3024 3036 3103 3105 3123 3123 3126 3141", "to_the_nearest_spectators_Å": ["H21–O(l) 2.25", "H18–O(l) 2.31", "H5–O(l) 2.37"], "structure_Å": "Ru1 0.00 0.00 3.50; C2 2.71 -1.66 4.39; H3 3.23 -0.80 4.83; H4 3.04 -2.57 4.93; H5 3.01 -1.77 3.34; C6 1.23 -1.52 4.51; C7 0.51 -0.75 5.48; H8 0.97 -0.14 6.25; C9 -0.90 -0.86 5.22; H10 -1.69 -0.38 5.80; C11 -1.07 -1.71 4.07; H12 -2.01 -2.01 3.59; C13 0.24 -2.10 3.62; H14 0.46 -2.71 2.75; C15 0.12 4.51 3.80; H16 -0.32 4.80 4.77; H17 1.22 4.43 3.92; H18 -0.04 5.33 3.09; C19 -0.46 3.25 3.30; C20 0.06 2.47 2.16; H21 1.14 2.28 2.18; C22 -0.87 1.31 2.04; H23 -0.69 0.28 1.55; C24 -1.83 1.38 3.10; H25 -2.75 0.79 3.14; C26 -1.55 2.58 3.84; H27 -2.14 2.93 4.69; Ru(s) 0.22 3.45 0.09; Ru(s) -1.09 1.19 -0.16; O(l) 3.10 1.92 1.12; O(l) 0.22 6.63 1.19; O(l) 2.92 -2.81 1.21"}}, "notes": ["On the clean face, the saddle's mode hardly changes the reacting Ru–C distance, so it's mainly another motion, such as a turn, a slide or an approach to the slab.", "In RPBE the reactant lies above the free molecule at this structure, so barriers and rates from that state mean little there."], "run_times": ["a search for a fragment's layers with the learned potential PET-MAD (137 atoms): 3,325 s on 16 vCPUs (AMD EPYC).", "anneals by molecular dynamics, and relaxations with a learned potential, and not DFT (112 atoms): 113 s on one shared H100.", "relaxations with a learned potential, and not DFT (112 atoms): 1 s on one shared H100.", "rev-vdW-DF2 relaxation of a slab in our DFT code, 4 runs (112 atoms): 83 to 99 s each on 16 vCPUs (AMD EPYC).", "rev-vdW-DF2 single point on a slab in our DFT code, with a search for lower electronic states, 4 runs (112 to 139 atoms): 66 to 827 s each on 16 vCPUs (AMD EPYC).", "a search for a fragment's poses with the learned potential PET-MAD (127 atoms): 1,724 s on 16 vCPUs (Intel Xeon).", "a search for a step's saddles with the learned potential PET-MAD, 4 runs (127 to 139 atoms): 1,874 to 7,890 s each on 16 vCPUs (AMD EPYC, Intel Xeon).", "a search for a fragment's poses among spectators with the learned potential PET-MAD (139 atoms): 541 s on 16 vCPUs (Intel Xeon).", "rev-vdW-DF2 search for a saddle and its ends in our DFT code, with the learned potential PET-MAD choosing the steps, 2 runs (139 atoms): 5,710 to 7,402 s each on 16 vCPUs (Intel Xeon).", "r²SCAN+rVV10 single point on a slab in our DFT code, with a search for lower electronic states, 2 runs (112 to 139 atoms): 411 to 488 s each on 16 vCPUs (AMD EPYC).", "optB88-vdW single point on a slab in our DFT code, with a search for lower electronic states, 2 runs (112 to 139 atoms): 93 to 145 s each on 16 vCPUs (AMD EPYC).", "RPBE single point on a slab in our DFT code, with a search for lower electronic states, 2 runs (112 to 139 atoms): 111 to 154 s each on 16 vCPUs (AMD EPYC).", "rev-vdW-DF2 force constants of an adsorbate by finite differences in our DFT code, 5 runs (139 atoms): 1,560 to 1,986 s each on 16 vCPUs (AMD EPYC, Intel Xeon)."]}